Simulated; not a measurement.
{"material": "amorphous Al₆₁Te₃₉ oxide", "family": "optical oxide films and glasses", "design": {"base": "Al", "second": "Te", "second_percent": 39, "third": null, "third_percent": 0, "fourth": null, "fourth_percent": 0}, "nominal_atomic_percent": {"Al": 22.63, "O": 62.89, "Te": 14.47}, "method": "One cell of this glass, which learned potentials quenched from the melt and DFT then relaxed. One cell's values scatter about the glass's. Springs kept the hot anions from pairing. So fast a quench leaves more disorder than a real glass has, and the composition may really crystallise or unmix. VASP then calculated the cells in r²SCAN+rVV10 at one k-point, without spin. A cell counts as relaxed if no force is over 0.15 eV/Å. A learned potential proposes how the ions follow a strain or a field, and directions in which it slides are pinned. That can leave one cell's modulus a fifth too high. The moduli are Voigt's averages, an upper bound. Neighbours are counted within 1.32 times the cation's usual distance to its three nearest anions, and their means are over the cations. The mean bond length averages each kind of bond's median. The formation energy is from the elements' crystals and molecules, whose runs had their own cutoff and k-meshes, with no correction. The electrons' responses are plain r²SCAN's. The spectrum is of independent electrons on a finer mesh, with the empty bands raised by HSE06's shift. Tauc's line is fitted where α is 30,000 to 200,000 per cm, and no gap is given where it ends well below the cells' lowest transitions. The index is at 633 nm, from ε∞ in a finite field, with that spectrum's dispersion.", "check_against_measurements": {"summary": "Against measurements on dense films and bulk glasses of oxides and oxynitrides, this method's mean error, and its root-mean-square error in a change, were: density 1% low and 5% (45 cases); Young's modulus 18% low and 21% (29 cases); index 1% high and 3% (34 cases); dielectric constant κ 3% low and 37% (76 cases); Tauc gap 13% low and 23% (31 cases, and 1 with no value). Over amorphous materials of all sorts, they were 1% high and 2% for 50 bond lengths, and 1% high and 13% for 53 coordination numbers. No formation energy or thermal conductivity was compared.", "properties": {"density": {"bar": "met", "least_change_taken_as_resolved": "12%"}, "Young's modulus": {"bar": "missed, with an error in a change of 21% (23% among films), against a bar of 11% and 64% for predicting no change", "least_change_taken_as_resolved": "26%"}, "refractive index": {"bar": "missed, with an error in a change of 4.1% among films, against a bar of 3.5% and 19% for predicting no change", "least_change_taken_as_resolved": "7%"}, "dielectric constant κ": {"bar": "missed, with an error in a change of 37% (45% among films), against a bar of 15% and 90% for predicting no change", "least_change_taken_as_resolved": "57%"}, "Tauc gap": {"bar": "missed, with an error in a change of 23%, against a bar of 9% and 39% for predicting no change", "least_change_taken_as_resolved": "26%"}, "mean bond length": {"bar": "missed, with an error in a change of 2.7% among films, against a bar of 2% and 22% for predicting no change", "least_change_taken_as_resolved": "4%"}, "mean coordination number": {"bar": "missed, with an error in a change of 13% (15% among films), against a bar of 10% and 69% for predicting no change", "least_change_taken_as_resolved": "17%"}}}, "atoms_in_the_cell": {"Al": 22, "O": 61, "Te": 14}, "density_g_per_cm3": 4.334, "youngs_modulus_gpa": 95.542, "mean_coordination": 4.417, "mean_bond_length_angstrom": 1.858, "formation_energy_ev_per_atom": -2.29, "static_dielectric_constant": 15.988, "refractive_index": 1.896, "tauc_gap_ev": 3.872, "bulk_modulus_gpa": 71.93, "shear_modulus_gpa": 37.361, "electronic_dielectric_constant": 3.461, "hse06_gap_between_levels_at_gamma_ev": 3.972, "failures": [], "structure_from_the_learned_potential": {"cubic_cell_side_angstrom": 10.861, "positions_angstrom": {"Al": [[0.201, 1.729, 8.046], [2.418, 0.185, 8.102], [8.751, 9.539, 1.659], [0.698, 10.786, 2.815], [0.515, 7.979, 2.144], [1.625, 10.839, 5.496], [9.059, 2.159, 9.705], [6.087, 2.951, 6.17], [3.11, 8.697, 3.481], [10.447, 4.451, 7.114], [9.309, 2.018, 1.647], [1.34, 6.445, 4.527], [2.992, 8.239, 6.521], [6.378, 8.359, 4.131], [7.009, 4.007, 10.76], [8.489, 6.033, 8.422], [4.344, 2.528, 1.217], [0.335, 7.422, 7.874], [7.012, 10.684, 6.075], [6.926, 0.277, 2.816], [6.146, 8.399, 7.362], [6.022, 5.261, 7.972]], "O": [[8.707, 7.08, 9.857], [5.335, 3.503, 7.777], [8.678, 2.975, 3.068], [6.924, 6.918, 7.888], [3.303, 4.119, 6.286], [6.6, 9.982, 8.052], [8.497, 3.142, 0.308], [4.504, 5.856, 1.865], [7.437, 1.58, 9.379], [3.338, 2.318, 2.738], [1.539, 10.789, 1.117], [7.778, 3.138, 5.617], [0.18, 7.066, 0.689], [4.903, 8.022, 10.349], [9.724, 0.629, 8.709], [2.792, 9.95, 6.568], [0.07, 7.244, 3.674], [10.642, 8.093, 6.325], [3.236, 9.98, 9.333], [9.915, 3.089, 8.404], [4.811, 8.746, 3.349], [7.124, 0.674, 4.501], [4.485, 5.65, 8.825], [6.432, 6.664, 3.42], [7.77, 7.417, 5.296], [7.308, 9.382, 2.902], [0.828, 5.366, 5.836], [2.234, 10.237, 3.744], [5.804, 10.56, 10.62], [6.069, 9.174, 5.73], [10.419, 5.893, 8.321], [0.045, 10.467, 4.687], [7.357, 4.736, 9.1], [0.124, 8.814, 8.961], [2.329, 1.585, 5.125], [6.347, 1.272, 6.858], [3.04, 3.868, 0.853], [1.187, 3.202, 7.228], [0.022, 1.549, 2.58], [5.579, 3.172, 0.224], [8.687, 10.082, 6.269], [2.272, 7.986, 2.125], [4.42, 7.979, 7.582], [1.451, 1.322, 9.345], [5.45, 1.111, 2.334], [10.448, 9.475, 2.272], [10.349, 3.29, 5.515], [3.504, 1.551, 7.631], [5.071, 2.791, 4.753], [8.518, 7.648, 1.634], [7.049, 5.513, 0.91], [2.125, 5.332, 3.304], [8.374, 0.51, 1.886], [2.651, 7.644, 4.912], [2.054, 7.279, 7.636], [0.929, 0.482, 7.078], [6.227, 5.018, 6.117], [8.984, 9.796, 10.793], [3.603, 1.255, 0.139], [10.263, 1.615, 0.122], [8.827, 5.324, 6.725]], "Te": [[6.053, 6.994, 1.593], [7.796, 5.511, 5.086], [4.006, 10.198, 0.234], [3.574, 7.25, 9.276], [9.267, 9.632, 8.987], [5.882, 0.792, 8.835], [1.326, 1.672, 0.444], [9.024, 2.059, 4.677], [1.663, 3.496, 5.264], [2.66, 5.586, 1.491], [9.308, 6.286, 0.591], [4.244, 1.284, 4.009], [3.369, 3.378, 8.051], [9.64, 8.976, 5.01]]}}, "structure_relaxed_by_dft": {"cubic_cell_side_angstrom": 10.874, "positions_angstrom": {"Al": [[0.223, 1.746, 8.053], [2.441, 0.19, 8.089], [8.756, 9.559, 1.677], [0.664, 10.819, 2.83], [0.501, 7.99, 2.16], [1.634, 10.854, 5.497], [9.102, 2.148, 9.738], [6.109, 2.947, 6.162], [3.095, 8.722, 3.474], [10.454, 4.448, 7.104], [9.318, 2.034, 1.664], [1.352, 6.436, 4.507], [2.994, 8.245, 6.518], [6.365, 8.383, 4.123], [7.008, 4.003, 10.759], [8.499, 6.034, 8.431], [4.413, 2.465, 1.225], [0.316, 7.437, 7.889], [6.994, 10.703, 6.085], [6.925, 0.298, 2.82], [6.148, 8.392, 7.35], [6.038, 5.257, 7.977]], "O": [[8.722, 7.076, 9.866], [5.349, 3.495, 7.781], [8.662, 3.004, 3.069], [6.927, 6.914, 7.905], [3.301, 4.111, 6.324], [6.552, 9.989, 8.05], [8.486, 3.131, 0.298], [4.489, 5.945, 1.875], [7.545, 1.409, 9.401], [3.334, 2.292, 2.726], [1.467, 10.847, 1.129], [7.789, 3.154, 5.596], [0.139, 7.115, 0.687], [4.854, 8.062, 10.309], [9.845, 0.616, 8.794], [2.796, 9.958, 6.566], [0.059, 7.21, 3.667], [10.604, 8.11, 6.361], [3.212, 9.99, 9.323], [9.917, 3.082, 8.402], [4.797, 8.778, 3.354], [7.112, 0.671, 4.51], [4.508, 5.64, 8.826], [6.451, 6.703, 3.375], [7.695, 7.415, 5.334], [7.312, 9.409, 2.908], [0.85, 5.369, 5.837], [2.207, 10.26, 3.745], [5.788, 10.544, 10.632], [6.054, 9.195, 5.727], [10.431, 5.888, 8.322], [0.036, 10.45, 4.74], [7.373, 4.724, 9.1], [0.122, 8.831, 8.976], [2.369, 1.581, 5.143], [6.388, 1.292, 6.894], [3.177, 3.883, 0.862], [1.174, 3.213, 7.223], [10.806, 1.551, 2.715], [5.609, 3.085, 0.143], [8.669, 10.092, 6.3], [2.252, 8.007, 2.126], [4.42, 7.947, 7.564], [1.495, 1.374, 9.353], [5.474, 1.17, 2.325], [10.44, 9.483, 2.326], [10.351, 3.322, 5.495], [3.538, 1.547, 7.635], [5.048, 2.776, 4.778], [8.491, 7.665, 1.61], [7.011, 5.508, 0.888], [2.176, 5.335, 3.305], [8.368, 0.521, 1.869], [2.631, 7.665, 4.907], [2.038, 7.311, 7.643], [0.953, 0.504, 7.083], [6.233, 5.014, 6.123], [9.092, 9.804, 10.84], [3.592, 1.216, 0.148], [10.337, 1.706, 0.162], [8.833, 5.345, 6.718]], "Te": [[6.065, 7.011, 1.563], [7.794, 5.525, 5.099], [3.999, 10.154, 0.195], [3.563, 7.216, 9.255], [9.303, 9.669, 9.035], [5.926, 0.791, 8.864], [1.397, 1.698, 0.416], [9.055, 2.09, 4.661], [1.68, 3.51, 5.29], [2.68, 5.564, 1.486], [9.313, 6.315, 0.597], [4.225, 1.286, 4.017], [3.412, 3.363, 8.076], [9.632, 9.01, 5.051]]}}, "run_times": ["melt and quench on the learned potential PET-MAD-S 1.6 (with VASP's single points, to correct its pressure), 6 runs (97 atoms): 5,481 to 5,942 s each on 4 vCPUs (AMD EPYC).", "r²SCAN+rVV10 relaxation in VASP, 6 runs (97 atoms): 196 to 454 s each on 16 vCPUs (AMD EPYC, Intel Xeon).", "r²SCAN response to a field in VASP, 4 runs (97 atoms): 497 to 1,188 s each on 16 vCPUs (AMD EPYC, Intel Xeon).", "r²SCAN+rVV10 force constants in VASP, 4 runs (97 atoms): 292 to 461 s each on 16 vCPUs (AMD EPYC).", "r²SCAN+rVV10 elastic constants in VASP, 6 runs (97 atoms): 511 to 1,078 s each on 16 vCPUs (AMD EPYC, Intel Xeon).", "HSE06 levels in VASP, 4 runs (97 atoms): 82 to 166 s each on 16 vCPUs (AMD EPYC, Intel Xeon).", "r²SCAN optical spectrum in VASP, 4 runs (97 atoms): 422 to 561 s each on 16 vCPUs (AMD EPYC)."]}